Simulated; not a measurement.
{"formula": "KAlSi3O8", "space_group": "P-1", "property": "refractive index and optical absorption", "method": {"name": "r²SCAN by independent particles, moved to HSE06's gap, without excitons, local fields, phonons or spin–orbit coupling", "program": "dft", "known_error": "In our tests on 54 crystals with direct gaps over 1.2 eV, it missed the refractive index measured below the gap by 3% on average, while Abbe numbers were about a quarter too high, and absorption near the edge was often only half the measured."}, "notes": ["The onsets share the error of HSE06's gap. In our tests on 19 crystals other than halides to which it gave over 6 eV, HSE06 missed the measured gap, mostly an edge of absorption, by 0.65 eV on average, and was usually too narrow.", "The remaining notes are on the crystal's structure and ground state.", "A crystal with this formula and space group has been made, but this one began from another, predicted structure, and needn't have the same arrangement of atoms.", "The gap in r²SCAN is typically 20 to 30% too narrow, by our tests."], "values": {"refractive_index_at_long_wavelengths": 1.51, "electronic_permittivity": 2.27, "refractive_index_at_589_nm": 1.52, "birefringence_at_long_wavelengths": 0.006, "birefringence_at_589_nm": 0.006, "abbe_number": 84, "onset_of_direct_absorption_at_1_per_μm_eV": 7.77, "onset_above_band_gap_eV": 0.89, "onset_of_direct_absorption_at_10_per_μm_eV": 8.81, "direct_absorption_at_589_nm_per_μm": 0, "efficiency_of_an_ideal_solar_cell_0.5_μm_thick_by_direct_absorption_percent": 0.0}, "measured": ["Measured: refractive index 1.52 (microcline, visible).", "Measured: refractive index 1.522 (microcline, at 589 nm).", "Measured: refractive index 1.526 (microcline, at 589 nm, single tabulated index).", "Measured: size of the birefringence 0.008 (microcline, at 589 nm, approximate value).", "Measured: size of the birefringence 0.007 (microcline, at 589 nm)."], "structure": {"cell": {"a": 7.15, "b": 7.839, "c": 7.89, "alpha": 113.66, "beta": 103.85, "gamma": 103.84}, "sites": [["K", "2i", 0.1331, 0.2834, 0.2888], ["Al", "2i", 0.3446, 0.8277, 0.5911], ["Si", "2i", 0.221, 0.819, 0.1932], ["Si", "2i", 0.2251, 0.1998, 0.8331], ["Si", "2i", 0.3422, 0.59, 0.8271], ["O", "2i", 0.0098, 0.1696, 0.8729], ["O", "2i", 0.2202, 0.9846, 0.694], ["O", "2i", 0.2317, 0.6825, 0.9787], ["O", "2i", 0.2448, 0.7152, 0.3311], ["O", "2i", 0.2591, 0.3469, 0.736], ["O", "2i", 0.282, 0.6276, 0.6406], ["O", "2i", 0.3865, 0.0456, 0.3013], ["O", "2i", 0.4063, 0.3132, 0.0561]], "relaxed_in": "r²SCAN", "starting_structure": "a calculated one from the Alexandria database"}, "ground_state": {"method": "r²SCAN", "program": "dft", "energy_above_hull_meV_per_atom": 0, "magnetic_order": "none"}, "notes_on_the_results": {"notes": ["Every transition is moved up by 1.14 eV, which makes the least direct gap 6.92 eV, as in HSE06. The band gap in HSE06 is 6.87 eV, and without phonons nothing is absorbed between the two.", "The transition across r²SCAN's least direct gap, at Γ, is forbidden or nearly so: its Kane energy 2|p|²/m is under 0.01 eV. The first transition at that point whose mean Kane energy is 1 eV or more lies 1.30 eV higher.", "Direct absorption that is under 1 per μm, but can still matter in a thick piece, begins at the least direct gap of 6.92 eV.", "Some polarisation reaches 1 per μm at 7.52 eV, and at 8.14 eV all of them do, a spread of 0.62 eV. The first polarisation lies at 37° from c and the last at 58° from c, 85° apart.", "Up to 14 eV, the mean ε₂, smoothed by 0.1 eV, has a peak of 2.5 at 11.8 eV."]}, "run_times": {"this_property": ["HSE06 single point with band energies (26 atoms, 18 k-points, bands at 6 k-points): 28 s on 16 vCPUs (Intel Xeon).", "r²SCAN single point with independent-particle optics (26 atoms, 60 k-points, 156 bands, k·p interpolation between the k-points): 44 s on 16 vCPUs (Intel Xeon).", "r²SCAN single point with independent-particle optics (26 atoms, 60 k-points, 1 k-point for the optics, 54 empty bands): 12 s on 16 vCPUs (Intel Xeon).", "Together these used 22 vCPU-minutes."]}}